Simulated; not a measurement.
{"material": "amorphous P₀.₈Mg₀.₂O₂.₂ on monolayer MoS₂", "family": "amorphous insulators on monolayer channels", "design": {"channel": "MoS2", "host": "P", "guest": "Mg", "share": 0.2, "nitrogen": 0}, "what": "one periodic stack of amorphous P₀.₈Mg₀.₂O₂.₂ and monolayer MoS₂, with two interfaces", "formula": "Mg8Mo12H8O92P32S24", "method": "A stack is periodic, with one perfect trigonal prismatic sheet of 12 formula units between the two faces of a film of the insulator. The film was melted and quenched alone by the learned potential PET-MAD, with every mass set to 25 u, and four hydrogens on each face, which extra anions balance (two H₂O in an oxide). Restraints kept it within 21 Å, the anions apart, and each hydrogen on an anion near its face. That potential, with D3's dispersion, laid the sheet on the film and set the stack's height. Then r²SCAN+rVV10 relaxed its atoms for up to about eight steps at Γ, and r²SCAN at one other k-point lined up the sheet and the film's middle by the potentials at their atoms. The insulator's edges are medians over 5 cells of the glass alone, which PET-MAD quenched and r²SCAN relaxed. They are from PBE0 with 1/ε∞ of exact exchange, in one snapshot of PET-MAD's zero-point and 300 K vibrations. The sheet is cut from the 2H crystal, as r²SCAN+rVV10 relaxes that. Its edges are the free sheet's in HSE06, each moved as spin–orbit coupling moves r²SCAN's. The code is our DFT code, but for the crystal, the spin–orbit shifts and the glass's ε∞, which are VASP's.", "check_against_measurements": {"summary": "This method failed its check, against 20 barriers for holes by photoemission on MoS₂ and WS₂ of one or more layers. A change of insulator was 1.31 eV off (root mean square), where 0.5 was allowed and predicting no change gives 1.28. The values were 1.0 eV off, and the worst, one each of TiO₂ and ZnO, 2.5 eV. Three changes of channel on silica were 0.95 eV off, against 0.57. Six conduction edges by internal photoemission were from 0.4 eV too low to 1.4 eV too high. These figures are from before hydrogen was tethered to the anions in the melt. The channel's gap, which the barrier for electrons subtracts, is unchecked, as are the density, the permittivity and the bonds.", "properties": {}}, "caveats": ["The barriers rest on the dipoles of the film's faces, which the potential and the assumed amount of hydrogen set, and the standard errors leave that out. The potential feels no long-range field, and nothing keeps a film unpolarised. So a stack's barriers are for the film's middle, between faces whose own can differ by 2 eV. An insulator that is grown on a sheet may meet it quite differently, and its screening of the sheet's gap isn't included.", "A stack has a gap if r²SCAN gives it over 0.3 eV at its one k-point. The others are averaged in, and the mean is unsound if they are the majority.", "By our own rule, a cell is partly crystallised if its cations' strongest Bragg peak is over half a perfect crystal's. Glassy ones have 0.15 to 0.4 of it, and some lie between.", "The hybrid's gaps of these glasses can miss those of real films by about 2 eV either way. Silica's is 9.9 eV against a measured 8.9 (Afanas'ev and Stesmans, 2000).", "The quick quench leaves defects in some films, such as molecules of water, or silicon with under four anions."], "this_stack": {"electron_barrier_ev": 1.304, "hole_barrier_ev": 5.78, "r2scan_gap_at_one_k_point_ev": 2.11}, "mean_of_all_stacks": {"electron_barrier_ev": 2.869, "hole_barrier_ev": 4.214, "percent_with_a_gap": 75.0}, "partly_crystallised": false, "strongest_bragg_peak_of_the_cations": 0.175, "closest_pair_across_without_hydrogen": {"atoms": "S–O", "angstrom": 2.87}, "hydrogens_on_no_anion": 0, "oxygens_with_two_or_more_hydrogens": 2, "quench_ps": 14.4, "structure_from_learned_potential": {"lattice_angstrom": [[11.0, 0.0, 0.0], [-5.5, 9.526, 0.0], [0.0, 0.0, 26.872]], "sites_fractional": [["Mo", 0.1692, 0.6679, 0.0666], ["S", 0.8347, 0.3352, 0.0095], ["S", 0.8361, 0.3359, 0.1254], ["Mo", 0.3369, 0.0014, 0.0661], ["S", 0.0022, 0.6678, 0.0091], ["S", 0.0034, 0.6684, 0.1249], ["Mo", 0.169, 0.1678, 0.0667], ["S", 0.836, 0.8349, 0.0102], ["S", 0.8368, 0.8357, 0.1253], ["Mo", 0.335, 0.5008, 0.067], ["S", 0.0007, 0.1671, 0.0094], ["S", 0.0027, 0.1693, 0.1247], ["Mo", 0.5014, 0.8346, 0.0675], ["S", 0.1691, 0.501, 0.0089], ["S", 0.169, 0.5019, 0.1246], ["Mo", 0.5025, 0.3349, 0.0674], ["S", 0.1691, 0.0012, 0.0085], ["S", 0.1713, 0.0013, 0.1237], ["Mo", 0.6686, 0.6677, 0.0677], ["S", 0.3361, 0.3348, 0.0091], ["S", 0.3346, 0.3345, 0.125], ["Mo", 0.8353, 0.002, 0.0677], ["S", 0.5023, 0.6681, 0.0097], ["S", 0.5012, 0.6677, 0.1253], ["Mo", 0.6691, 0.1695, 0.0678], ["S", 0.3363, 0.8342, 0.0086], ["S", 0.3345, 0.8347, 0.1248], ["Mo", 0.8358, 0.5016, 0.0674], ["S", 0.5048, 0.1703, 0.0092], ["S", 0.5014, 0.168, 0.1252], ["Mo", 0.0036, 0.8347, 0.0671], ["S", 0.6694, 0.502, 0.0098], ["S", 0.6691, 0.5017, 0.1256], ["Mo", 0.0018, 0.3352, 0.0669], ["S", 0.6686, 0.0029, 0.0101], ["S", 0.6682, 0.0018, 0.1255], ["O", 0.878, 0.7233, 0.7177], ["O", 0.1283, 0.6576, 0.7422], ["P", 0.0887, 0.1147, 0.7544], ["O", 0.6106, 0.2043, 0.2568], ["Mg", 0.47, 0.0699, 0.4061], ["O", 0.0259, 0.0752, 0.392], ["O", 0.8003, 0.7832, 0.3642], ["O", 0.081, 0.9781, 0.7669], ["O", 0.7014, 0.5184, 0.7667], ["O", 0.3234, 0.6213, 0.3921], ["O", 0.5947, 0.9754, 0.6703], ["O", 0.0782, 0.4697, 0.3073], ["O", 0.1576, 0.8789, 0.5254], ["O", 0.3561, 0.0761, 0.9082], ["P", 0.2417, 0.0335, 0.5008], ["P", 0.7846, 0.7297, 0.6723], ["O", 0.9062, 0.5128, 0.3498], ["O", 0.6795, 0.9892, 0.7725], ["O", 0.6075, 0.2036, 0.6416], ["O", 0.9606, 0.1087, 0.7337], ["O", 0.7047, 0.4475, 0.491], ["O", 0.3184, 0.9719, 0.4667], ["O", 0.0658, 0.4174, 0.5914], ["O", 0.9418, 0.6882, 0.8027], ["O", 0.828, 0.279, 0.3077], ["O", 0.8996, 0.0378, 0.8553], ["O", 0.105, 0.0787, 0.2099], ["O", 0.3705, 0.8388, 0.5373], ["P", 0.5521, 0.0398, 0.6314], ["O", 0.5942, 0.1878, 0.3514], ["Mg", 0.2119, 0.5261, 0.4503], ["O", 0.0834, 0.2604, 0.8927], ["O", 0.102, 0.2403, 0.5502], ["P", 0.3056, 0.1322, 0.3235], ["P", 0.708, 0.9765, 0.5609], ["O", 0.4974, 0.3307, 0.716], ["O", 0.7552, 0.8447, 0.6806], ["P", 0.7094, 0.3045, 0.4746], ["O", 0.9547, 0.1215, 0.4727], ["P", 0.2583, 0.8863, 0.661], ["O", 0.507, 0.7254, 0.838], ["O", 0.278, 0.9533, 0.7116], ["P", 0.5456, 0.9914, 0.7844], ["O", 0.5738, 0.75, 0.4113], ["O", 0.1327, 0.8575, 0.6327], ["O", 0.1885, 0.6981, 0.4693], ["O", 0.3437, 0.1637, 0.8194], ["P", 0.0273, 0.1023, 0.3333], ["P", 0.6602, 0.1737, 0.3057], ["O", 0.2889, 0.4188, 0.6073], ["O", 0.107, 0.3194, 0.241], ["O", 0.4525, 0.887, 0.3989], ["Mg", 0.7771, 0.0256, 0.7058], ["Mg", 0.9887, 0.7921, 0.5747], ["O", 0.2774, 0.7506, 0.6656], ["P", 0.7179, 0.758, 0.4087], ["O", 0.7493, 0.42, 0.6921], ["O", 0.2855, 0.7354, 0.8631], ["O", 0.7523, 0.0699, 0.4128], ["O", 0.3578, 0.1089, 0.2755], ["O", 0.5337, 0.5391, 0.3468], ["P", 0.7981, 0.6017, 0.4737], ["O", 0.4098, 0.8356, 0.7768], ["P", 0.0092, 0.1117, 0.5871], ["Mg", 0.2047, 0.3301, 0.6727], ["O", 0.2229, 0.2097, 0.7245], ["O", 0.1343, 0.0637, 0.8774], ["O", 0.2147, 0.5064, 0.6977], ["P", 0.825, 0.6841, 0.7748], ["P", 0.4435, 0.4437, 0.3079], ["O", 0.892, 0.0268, 0.3094], ["P", 0.1505, 0.3808, 0.2905], ["P", 0.2662, 0.824, 0.5006], ["O", 0.6935, 0.8462, 0.9076], ["O", 0.053, 0.1624, 0.6387], ["O", 0.03, 0.4561, 0.4181], ["O", 0.6754, 0.8458, 0.2586], ["O", 0.3215, 0.1538, 0.5328], ["O", 0.3048, 0.4757, 0.3032], ["P", 0.2805, 0.0635, 0.8621], ["O", 0.6124, 0.0427, 0.5788], ["O", 0.4554, 0.8622, 0.243], ["Mg", 0.1266, 0.8246, 0.7715], ["P", 0.9148, 0.481, 0.406], ["O", 0.0028, 0.9831, 0.5677], ["O", 0.754, 0.7601, 0.7915], ["P", 0.0523, 0.1351, 0.8575], ["P", 0.9245, 0.4437, 0.299], ["O", 0.912, 0.6059, 0.4351], ["P", 0.4503, 0.7582, 0.3815], ["O", 0.1373, 0.0673, 0.313], ["O", 0.0323, 0.5514, 0.66], ["Mg", 0.3708, 0.1492, 0.7486], ["O", 0.6931, 0.6254, 0.4411], ["O", 0.4795, 0.4272, 0.2569], ["O", 0.8125, 0.2955, 0.5065], ["O", 0.8547, 0.0967, 0.581], ["O", 0.9006, 0.5037, 0.255], ["O", 0.0926, 0.2664, 0.3346], ["P", 0.1689, 0.6123, 0.6965], ["O", 0.1175, 0.2042, 0.8062], ["O", 0.6401, 0.5759, 0.6834], ["P", 0.7616, 0.3075, 0.6601], ["P", 0.1937, 0.4019, 0.5653], ["O", 0.7978, 0.8787, 0.4509], ["O", 0.4957, 0.7726, 0.3254], ["O", 0.8658, 0.7061, 0.5129], ["Mg", 0.7166, 0.8799, 0.8332], ["O", 0.1946, 0.3023, 0.4413], ["O", 0.8395, 0.7086, 0.6253], ["O", 0.5293, 0.1058, 0.7627], ["O", 0.2154, 0.9088, 0.8381], ["O", 0.0152, 0.6149, 0.5696], ["O", 0.8341, 0.3887, 0.6109], ["O", 0.3542, 0.2894, 0.3357], ["O", 0.6504, 0.0269, 0.3044], ["O", 0.3933, 0.9856, 0.6268], ["O", 0.2419, 0.4896, 0.5204], ["O", 0.8283, 0.238, 0.6852], ["O", 0.1335, 0.0458, 0.4648], ["O", 0.6618, 0.8342, 0.5761], ["O", 0.5641, 0.1907, 0.4657], ["P", 0.797, 0.021, 0.4553], ["O", 0.3113, 0.0646, 0.3709], ["O", 0.5268, 0.9655, 0.844], ["P", 0.6367, 0.4555, 0.7151], ["O", 0.7079, 0.0037, 0.5035], ["P", 0.9965, 0.5049, 0.6042], ["O", 0.7691, 0.3544, 0.4181], ["P", 0.4185, 0.7919, 0.8356], ["P", 0.0918, 0.153, 0.4421], ["P", 0.5607, 0.8749, 0.2783], ["H", 0.1096, 0.1656, 0.2202], ["H", 0.1851, 0.0804, 0.2254], ["H", 0.5029, 0.1717, 0.2605], ["H", 0.7636, 0.8932, 0.2782], ["H", 0.7555, 0.9119, 0.9321], ["H", 0.1817, 0.3271, 0.8981], ["H", 0.6088, 0.7799, 0.9247], ["H", 0.2363, 0.8407, 0.857]]}, "structure_after_r2scan": {"lattice_angstrom": [[11.0, 0.0, 0.0], [-5.5, 9.526, 0.0], [0.0, 0.0, 26.872]], "sites_fractional": [["Mo", 0.1912, 0.6419, 0.0661], ["S", 0.8564, 0.309, 0.0088], ["S", 0.8582, 0.3088, 0.1252], ["Mo", 0.358, 0.9751, 0.0661], ["S", 0.0235, 0.642, 0.0089], ["S", 0.0255, 0.6417, 0.1251], ["Mo", 0.1909, 0.1415, 0.0666], ["S", 0.859, 0.8087, 0.0098], ["S", 0.858, 0.8093, 0.1254], ["Mo", 0.3573, 0.4744, 0.0667], ["S", 0.0243, 0.1422, 0.0081], ["S", 0.0241, 0.1436, 0.1238], ["Mo", 0.5241, 0.8085, 0.0669], ["S", 0.1913, 0.4746, 0.008], ["S", 0.1907, 0.4753, 0.1245], ["Mo", 0.5241, 0.3084, 0.067], ["S", 0.1902, 0.9741, 0.0086], ["S", 0.1931, 0.9759, 0.1246], ["Mo", 0.6909, 0.6416, 0.0673], ["S", 0.3578, 0.308, 0.0086], ["S", 0.3566, 0.3078, 0.1251], ["Mo", 0.8574, 0.9757, 0.0669], ["S", 0.5248, 0.6419, 0.0089], ["S", 0.5233, 0.6413, 0.1251], ["Mo", 0.691, 0.1422, 0.0672], ["S", 0.3584, 0.8087, 0.0081], ["S", 0.3567, 0.8081, 0.1244], ["Mo", 0.8573, 0.4754, 0.0672], ["S", 0.5256, 0.1427, 0.0088], ["S", 0.5234, 0.1412, 0.125], ["Mo", 0.0253, 0.8088, 0.0674], ["S", 0.6908, 0.4753, 0.0091], ["S", 0.6904, 0.4748, 0.1255], ["Mo", 0.0239, 0.3092, 0.0662], ["S", 0.6906, 0.976, 0.0089], ["S", 0.6906, 0.975, 0.1253], ["O", 0.8712, 0.7358, 0.7171], ["O", 0.1195, 0.6736, 0.7436], ["P", 0.0798, 0.1256, 0.7564], ["O", 0.6051, 0.1998, 0.2537], ["Mg", 0.4696, 0.0758, 0.4045], ["O", 0.0234, 0.0872, 0.392], ["O", 0.8055, 0.7929, 0.3651], ["O", 0.0748, 0.9898, 0.7684], ["O", 0.694, 0.5333, 0.7664], ["O", 0.3198, 0.6226, 0.3929], ["O", 0.5871, 0.9832, 0.6705], ["O", 0.0711, 0.4702, 0.2988], ["O", 0.1556, 0.8905, 0.525], ["O", 0.3634, 0.1085, 0.9089], ["P", 0.2399, 0.0443, 0.4999], ["P", 0.7791, 0.741, 0.6713], ["O", 0.8992, 0.5111, 0.3445], ["O", 0.672, 0.0039, 0.7756], ["O", 0.5988, 0.2113, 0.6418], ["O", 0.951, 0.1155, 0.7344], ["O", 0.7032, 0.4528, 0.4871], ["O", 0.3149, 0.9818, 0.4654], ["O", 0.0537, 0.4246, 0.5946], ["O", 0.9312, 0.7047, 0.8036], ["O", 0.8236, 0.2765, 0.3037], ["O", 0.8969, 0.0501, 0.8585], ["O", 0.0649, 0.0276, 0.2137], ["O", 0.3683, 0.8483, 0.535], ["P", 0.545, 0.0477, 0.6316], ["O", 0.5921, 0.186, 0.3486], ["Mg", 0.2034, 0.5303, 0.4504], ["O", 0.0854, 0.2902, 0.89], ["O", 0.0919, 0.2499, 0.5511], ["P", 0.3072, 0.1454, 0.3237], ["P", 0.7006, 0.9839, 0.5608], ["O", 0.4876, 0.345, 0.7165], ["O", 0.7476, 0.855, 0.6789], ["P", 0.7113, 0.3108, 0.472], ["O", 0.9486, 0.1273, 0.4728], ["P", 0.251, 0.8983, 0.6613], ["O", 0.5115, 0.7637, 0.8501], ["O", 0.2739, 0.9687, 0.7112], ["P", 0.542, 0.0121, 0.788], ["O", 0.5726, 0.7589, 0.4072], ["O", 0.1266, 0.8697, 0.6323], ["O", 0.181, 0.7065, 0.4684], ["O", 0.3357, 0.1794, 0.8191], ["P", 0.0262, 0.1115, 0.3326], ["P", 0.6559, 0.1705, 0.3024], ["O", 0.2771, 0.4275, 0.6089], ["O", 0.0994, 0.3032, 0.2385], ["O", 0.4439, 0.8884, 0.3995], ["Mg", 0.7645, 0.0292, 0.7096], ["Mg", 0.9836, 0.8012, 0.5732], ["O", 0.2674, 0.761, 0.6667], ["P", 0.7151, 0.766, 0.4074], ["O", 0.7384, 0.4263, 0.6937], ["O", 0.2892, 0.7728, 0.8734], ["O", 0.7457, 0.0763, 0.4127], ["O", 0.3561, 0.1137, 0.2768], ["O", 0.5309, 0.556, 0.34], ["P", 0.7955, 0.607, 0.4698], ["O", 0.4042, 0.8556, 0.7853], ["P", 0.0016, 0.119, 0.5873], ["Mg", 0.1922, 0.3394, 0.6747], ["O", 0.2131, 0.2215, 0.726], ["O", 0.1365, 0.0919, 0.8814], ["O", 0.201, 0.5171, 0.699], ["P", 0.8163, 0.7002, 0.7742], ["P", 0.4406, 0.4536, 0.3026], ["O", 0.8895, 0.0313, 0.3099], ["P", 0.1449, 0.3796, 0.2853], ["P", 0.2622, 0.8333, 0.499], ["O", 0.7201, 0.8017, 0.9069], ["O", 0.0468, 0.167, 0.6391], ["O", 0.0288, 0.4673, 0.414], ["O", 0.6675, 0.8323, 0.2618], ["O", 0.3199, 0.1652, 0.5315], ["O", 0.2993, 0.481, 0.2967], ["P", 0.2797, 0.0887, 0.8646], ["O", 0.606, 0.0511, 0.5789], ["O", 0.4582, 0.8625, 0.2386], ["Mg", 0.1222, 0.8393, 0.7776], ["P", 0.9099, 0.4853, 0.4008], ["O", 0.9964, 0.9924, 0.5662], ["O", 0.7419, 0.7753, 0.7883], ["P", 0.0485, 0.1551, 0.8603], ["P", 0.9156, 0.4407, 0.2929], ["O", 0.9033, 0.61, 0.4289], ["P", 0.442, 0.7609, 0.3801], ["O", 0.1381, 0.0777, 0.314], ["O", 0.0213, 0.5648, 0.6615], ["Mg", 0.3626, 0.1628, 0.7493], ["O", 0.6868, 0.632, 0.4401], ["O", 0.476, 0.4285, 0.2528], ["O", 0.8166, 0.3072, 0.5044], ["O", 0.8466, 0.1026, 0.5817], ["O", 0.8831, 0.4973, 0.25], ["O", 0.0907, 0.2757, 0.3331], ["P", 0.158, 0.625, 0.6982], ["O", 0.1063, 0.2158, 0.8072], ["O", 0.6354, 0.5867, 0.682], ["P", 0.7521, 0.3165, 0.661], ["P", 0.1815, 0.4111, 0.5672], ["O", 0.7892, 0.8845, 0.4512], ["O", 0.4757, 0.7748, 0.3234], ["O", 0.8674, 0.7108, 0.509], ["Mg", 0.7188, 0.8859, 0.8408], ["O", 0.1875, 0.3129, 0.4428], ["O", 0.8356, 0.7203, 0.6245], ["O", 0.5234, 0.1212, 0.7624], ["O", 0.2072, 0.9289, 0.8436], ["O", 0.0108, 0.625, 0.5702], ["O", 0.824, 0.4013, 0.6121], ["O", 0.3551, 0.3036, 0.3337], ["O", 0.6479, 0.0245, 0.3021], ["O", 0.3862, 0.992, 0.6259], ["O", 0.2274, 0.4987, 0.5222], ["O", 0.8208, 0.2475, 0.685], ["O", 0.1307, 0.0569, 0.4645], ["O", 0.6526, 0.8404, 0.5749], ["O", 0.5666, 0.1941, 0.4646], ["P", 0.791, 0.0279, 0.4552], ["O", 0.314, 0.0844, 0.3728], ["O", 0.5286, 0.0026, 0.848], ["P", 0.6283, 0.4678, 0.7154], ["O", 0.7035, 0.0139, 0.5035], ["P", 0.987, 0.5156, 0.606], ["O", 0.7675, 0.3565, 0.4152], ["P", 0.4219, 0.8287, 0.8457], ["P", 0.0868, 0.1628, 0.4421], ["P", 0.5569, 0.8724, 0.2762], ["H", 0.0815, 0.1218, 0.2197], ["H", 0.149, 0.03, 0.2258], ["H", 0.5007, 0.1735, 0.2576], ["H", 0.7592, 0.8853, 0.2787], ["H", 0.7935, 0.8427, 0.9317], ["H", 0.1124, 0.2926, 0.9246], ["H", 0.6336, 0.742, 0.9248], ["H", 0.2322, 0.865, 0.8641]]}, "definitions": "The barrier for holes is the channel's valence edge less the insulator's, and that for electrons is the insulator's conduction edge less the channel's. By our own rule, the glass's valence edge passes over one filled level for every 20 anions, which in oxides usually puts it 0.2 to 0.7 eV under the highest, and with nitrogen can put it further. Its conduction edge passes over up to as many empty levels that are spread over fewer than ten atoms.", "run_times": ["r²SCAN and HSE06 on the channel in our DFT code, 2 runs (3 to 12 atoms): 8 to 30 s each on 16 vCPUs (AMD EPYC, Intel Xeon).", "melt, quench and vibrations of the glass with PET-MAD, 6 runs (112 atoms): 2,535 to 2,893 s each on 4 vCPUs (AMD EPYC).", "r²SCAN relaxation of the glass in our DFT code, with no result: 626 s on 16 vCPUs (AMD EPYC).", "r²SCAN relaxation of the glass in our DFT code, 5 runs (112 atoms): 201 to 725 s each on 16 vCPUs (AMD EPYC).", "levels of the glass in our DFT code, once with HSE06 and twice with dielectric-dependent PBE0, 5 runs (112 atoms): 288 to 422 s each on 16 vCPUs (AMD EPYC).", "melt and quench of the film with PET-MAD, 16 runs (140 atoms): 1,125 to 2,765 s each on 4 vCPUs (AMD EPYC, Intel Xeon).", "relaxation of the sheet on the film with PET-MAD and D3, 16 runs (176 atoms): 482 to 892 s each on 4 vCPUs (AMD EPYC).", "r²SCAN+rVV10 relaxation of the stack in our DFT code, 16 runs (176 atoms): 70 to 193 s each on 16 vCPUs (AMD EPYC, Intel Xeon)."]}